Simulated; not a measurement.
{"material": "amorphous Ca₀.₇Al₀.₃O₀.₈₄N₀.₂₁ on GaN", "family": "amorphous insulators on GaN and silicon carbide", "design": {"channel": "GaN", "host": "Ca", "guest": "Al", "share": 0.3, "nitrogen": 0.2}, "what": "one periodic stack of amorphous Ca₀.₇Al₀.₃O₀.₈₄N₀.₂₁ and GaN(0001), with two interfaces", "formula": "Al18Ca42Ga120H18N134O57", "method": "Quenched from the melt with the learned potential PET-MAD, and partly relaxed in r²SCAN with the channel's inner planes held. The barriers use this stack's line-up, HSE06 edges for the channel, and dielectric-dependent PBE0 edges for the vibrating glass. The channel is two mirrored halves, whose backs are capped with hydrogen and face each other across a gap.", "check_against_measurements": {"summary": "Barriers for holes were compared with 18 photoemission values from three groups, mostly of simple oxides on GaN. A change of insulator within one group's values was 0.63 eV off, against 1.03 eV for predicting no change, but among the metal oxides alone it was hardly better than predicting no change. Barriers for electrons failed the same check (1.6 eV off, no better than no change), and oxynitrides, the interface's own dipole and the other properties are unchecked.", "properties": {"barrier for holes": {"bar": "missed, with an error in a change of 0.63 eV, where 0.5 was allowed and predicting no change gives 1.03", "least_change_taken_as_resolved": "0.65 eV"}}, "failed": {"barrier for electrons": "an error in a change of 1.63 eV, against a bar of 0.50 and 1.60 for predicting no change"}}, "known_limit": "Against 12 measured cases on GaN and SiC, ten of this method's conduction edges were within about 0.8 eV, as often high as low. MgO's was about 3 eV too low, and that of an oxide of Al and Ti 1.5 eV too high. So a change in the barrier for electrons between insulators was no better than predicting none.", "caveats": ["By our own rule, a cell is partly crystallised if its cations' strongest Bragg peak is over half a perfect crystal's. Glassy ones have 0.15 to 0.4 of it, and some lie between.", "The hybrid's gaps of these glasses can miss those of real films by about 2 eV either way. Silica's is 9.9 eV against a measured 8.9 (Afanas'ev and Stesmans, 2000), and MgO's barriers on GaN are 2.3 eV for holes and 0.1 for electrons, against a measured 1.2 and 2.8 (Supardan and colleagues, 2019)."], "quench_ps": 13.8, "partly_crystallised": false, "strongest_bragg_peak_of_the_cations": 0.167, "barriers_ev": {"electrons": 1.495, "holes": -0.81}, "r2scan_gap_at_one_k_point_ev": 0.837, "largest_force_left_ev_angstrom": 0.169, "structure_from_learned_potential": {"lattice_angstrom": [[9.567, 5.524, 0.0], [-9.567, 5.524, 0.0], [0.0, 0.0, 49.176]], "sites_fractional": [["Ga", 0.006, 0.4985, 0.562], ["Ga", 0.1737, 0.8316, 0.5717], ["Ga", 0.0026, 0.0046, 0.5748], ["Ga", 0.1665, 0.3375, 0.5709], ["Ga", 0.3622, 0.6705, 0.5677], ["Ga", 0.3376, 0.1615, 0.5723], ["Ga", 0.4975, 0.5136, 0.5676], ["Ga", 0.6517, 0.8169, 0.5714], ["Ga", 0.5036, 0.9985, 0.5731], ["Ga", 0.6585, 0.3373, 0.5685], ["Ga", 0.8479, 0.6714, 0.5738], ["Ga", 0.8287, 0.171, 0.5729], ["N", 0.1782, 0.6643, 0.5586], ["N", 0.3372, 0.9966, 0.5575], ["N", 0.1693, 0.1685, 0.5595], ["N", 0.3268, 0.494, 0.5542], ["N", 0.5073, 0.844, 0.5548], ["N", 0.4928, 0.338, 0.5569], ["N", 0.6817, 0.6671, 0.5573], ["N", 0.8272, 0.9974, 0.5616], ["N", 0.6639, 0.1706, 0.5583], ["N", 0.8385, 0.5015, 0.5581], ["N", 0.0081, 0.8381, 0.5597], ["N", 0.9962, 0.3265, 0.5569], ["Ga", 0.1708, 0.6695, 0.5171], ["Ga", 0.3347, 0.0001, 0.5182], ["Ga", 0.1675, 0.1663, 0.5191], ["Ga", 0.332, 0.4984, 0.5158], ["Ga", 0.5017, 0.8361, 0.5164], ["Ga", 0.4973, 0.333, 0.5174], ["Ga", 0.6694, 0.6674, 0.5176], ["Ga", 0.8325, 0.9991, 0.5196], ["Ga", 0.6657, 0.1657, 0.5183], ["Ga", 0.8316, 0.5008, 0.517], ["Ga", 0.001, 0.8347, 0.5191], ["Ga", 0.9995, 0.3295, 0.5167], ["N", 0.0, 0.5, 0.5047], ["N", 0.1667, 0.8333, 0.5047], ["N", 0.0, 0.0, 0.5047], ["N", 0.1667, 0.3333, 0.5047], ["N", 0.3333, 0.6667, 0.5047], ["N", 0.3333, 0.1667, 0.5047], ["N", 0.5, 0.5, 0.5047], ["N", 0.6667, 0.8333, 0.5047], ["N", 0.5, 0.0, 0.5047], ["N", 0.6667, 0.3333, 0.5047], ["N", 0.8333, 0.6667, 0.5047], ["N", 0.8333, 0.1667, 0.5047], ["Ga", 0.0, 0.5, 0.4649], ["Ga", 0.1667, 0.8333, 0.4649], ["Ga", 0.0, 0.0, 0.4649], ["Ga", 0.1667, 0.3333, 0.4649], ["Ga", 0.3333, 0.6667, 0.4649], ["Ga", 0.3333, 0.1667, 0.4649], ["Ga", 0.5, 0.5, 0.4649], ["Ga", 0.6667, 0.8333, 0.4649], ["Ga", 0.5, 0.0, 0.4649], ["Ga", 0.6667, 0.3333, 0.4649], ["Ga", 0.8333, 0.6667, 0.4649], ["Ga", 0.8333, 0.1667, 0.4649], ["N", 0.1667, 0.6667, 0.4519], ["N", 0.3333, 1.0, 0.4519], ["N", 0.1667, 0.1667, 0.4519], ["N", 0.3333, 0.5, 0.4519], ["N", 0.5, 0.8333, 0.4519], ["N", 0.5, 0.3333, 0.4519], ["N", 0.6667, 0.6667, 0.4519], ["N", 0.8333, 1.0, 0.4519], ["N", 0.6667, 0.1667, 0.4519], ["N", 0.8333, 0.5, 0.4519], ["N", 0.0, 0.8333, 0.4519], ["N", 1.0, 0.3333, 0.4519], ["Ga", 0.1667, 0.6667, 0.4121], ["Ga", 0.3333, 1.0, 0.4121], ["Ga", 0.1667, 0.1667, 0.4121], ["Ga", 0.3333, 0.5, 0.4121], ["Ga", 0.5, 0.8333, 0.4121], ["Ga", 0.5, 0.3333, 0.4121], ["Ga", 0.6667, 0.6667, 0.4121], ["Ga", 0.8333, 1.0, 0.4121], ["Ga", 0.6667, 0.1667, 0.4121], ["Ga", 0.8333, 0.5, 0.4121], ["Ga", 0.0, 0.8333, 0.4121], ["Ga", 1.0, 0.3333, 0.4121], ["N", 0.0, 0.5, 0.3991], ["N", 0.1667, 0.8333, 0.3991], ["N", 0.0, 0.0, 0.3991], ["N", 0.1667, 0.3333, 0.3991], ["N", 0.3333, 0.6667, 0.3991], ["N", 0.3333, 0.1667, 0.3991], ["N", 0.5, 0.5, 0.3991], ["N", 0.6667, 0.8333, 0.3991], ["N", 0.5, 0.0, 0.3991], ["N", 0.6667, 0.3333, 0.3991], ["N", 0.8333, 0.6667, 0.3991], ["N", 0.8333, 0.1667, 0.3991], ["Ga", 0.0, 0.5, 0.3593], ["Ga", 0.1667, 0.8333, 0.3593], ["Ga", 0.0, 0.0, 0.3593], ["Ga", 0.1667, 0.3333, 0.3593], ["Ga", 0.3333, 0.6667, 0.3593], ["Ga", 0.3333, 0.1667, 0.3593], ["Ga", 0.5, 0.5, 0.3593], ["Ga", 0.6667, 0.8333, 0.3593], ["Ga", 0.5, 0.0, 0.3593], ["Ga", 0.6667, 0.3333, 0.3593], ["Ga", 0.8333, 0.6667, 0.3593], ["Ga", 0.8333, 0.1667, 0.3593], ["N", 0.1667, 0.6667, 0.3463], ["N", 0.3333, 1.0, 0.3463], ["N", 0.1667, 0.1667, 0.3463], ["N", 0.3333, 0.5, 0.3463], ["N", 0.5, 0.8333, 0.3463], ["N", 0.5, 0.3333, 0.3463], ["N", 0.6667, 0.6667, 0.3463], ["N", 0.8333, 1.0, 0.3463], ["N", 0.6667, 0.1667, 0.3463], ["N", 0.8333, 0.5, 0.3463], ["N", 0.0, 0.8333, 0.3463], ["N", 1.0, 0.3333, 0.3463], ["H", 0.3333, 1.0, 0.3255], ["H", 0.1667, 0.1667, 0.3255], ["H", 0.3333, 0.5, 0.3255], ["H", 0.5, 0.8333, 0.3255], ["H", 0.6667, 0.6667, 0.3255], ["H", 0.6667, 0.1667, 0.3255], ["H", 0.8333, 0.5, 0.3255], ["H", 0.0, 0.8333, 0.3255], ["H", 1.0, 0.3333, 0.3255], ["Ga", 0.0034, 0.5019, 0.0034], ["Ga", 0.1656, 0.8289, 0.9964], ["Ga", 0.9916, 0.9906, 0.9983], ["Ga", 0.1597, 0.324, 0.9963], ["Ga", 0.3342, 0.6653, 0.0016], ["Ga", 0.3335, 0.1648, 0.0001], ["Ga", 0.4981, 0.4983, 0.0069], ["Ga", 0.6618, 0.8346, 0.9982], ["Ga", 0.4978, 0.0006, 0.0005], ["Ga", 0.6692, 0.3333, 0.0007], ["Ga", 0.8307, 0.6636, 0.9979], ["Ga", 0.8329, 0.1624, 0.0026], ["N", 0.1712, 0.6691, 0.0143], ["N", 0.3306, 0.9972, 0.0127], ["N", 0.1621, 0.1592, 0.0114], ["N", 0.3277, 0.493, 0.0123], ["N", 0.4991, 0.834, 0.013], ["N", 0.5004, 0.3323, 0.0135], ["N", 0.6648, 0.6679, 0.0123], ["N", 0.8299, 0.9929, 0.0134], ["N", 0.6657, 0.1659, 0.0139], ["N", 0.8322, 0.501, 0.0131], ["N", 0.9974, 0.828, 0.0117], ["N", 0.0008, 0.3306, 0.0134], ["Ga", 0.1677, 0.6687, 0.0533], ["Ga", 0.3322, 0.9985, 0.0524], ["Ga", 0.1654, 0.1653, 0.0518], ["Ga", 0.3302, 0.4985, 0.0533], ["Ga", 0.5006, 0.8341, 0.0529], ["Ga", 0.4999, 0.3313, 0.0538], ["Ga", 0.669, 0.6693, 0.053], ["Ga", 0.8336, 0.9986, 0.0529], ["Ga", 0.6664, 0.1663, 0.0533], ["Ga", 0.833, 0.5008, 0.0529], ["Ga", 0.0007, 0.833, 0.0517], ["Ga", 0.0008, 0.3328, 0.053], ["N", 0.0, 0.5, 0.0658], ["N", 0.1667, 0.8333, 0.0658], ["N", 0.0, 0.0, 0.0658], ["N", 0.1667, 0.3333, 0.0658], ["N", 0.3333, 0.6667, 0.0658], ["N", 0.3333, 0.1667, 0.0658], ["N", 0.5, 0.5, 0.0658], ["N", 0.6667, 0.8333, 0.0658], ["N", 0.5, 0.0, 0.0658], ["N", 0.6667, 0.3333, 0.0658], ["N", 0.8333, 0.6667, 0.0658], ["N", 0.8333, 0.1667, 0.0658], ["Ga", 0.0, 0.5, 0.1056], ["Ga", 0.1667, 0.8333, 0.1056], ["Ga", 0.0, 0.0, 0.1056], ["Ga", 0.1667, 0.3333, 0.1056], ["Ga", 0.3333, 0.6667, 0.1056], ["Ga", 0.3333, 0.1667, 0.1056], ["Ga", 0.5, 0.5, 0.1056], ["Ga", 0.6667, 0.8333, 0.1056], ["Ga", 0.5, 0.0, 0.1056], ["Ga", 0.6667, 0.3333, 0.1056], ["Ga", 0.8333, 0.6667, 0.1056], ["Ga", 0.8333, 0.1667, 0.1056], ["N", 0.1667, 0.6667, 0.1186], ["N", 0.3333, 1.0, 0.1186], ["N", 0.1667, 0.1667, 0.1186], ["N", 0.3333, 0.5, 0.1186], ["N", 0.5, 0.8333, 0.1186], ["N", 0.5, 0.3333, 0.1186], ["N", 0.6667, 0.6667, 0.1186], ["N", 0.8333, 1.0, 0.1186], ["N", 0.6667, 0.1667, 0.1186], ["N", 0.8333, 0.5, 0.1186], ["N", 0.0, 0.8333, 0.1186], ["N", 1.0, 0.3333, 0.1186], ["Ga", 0.1667, 0.6667, 0.1584], ["Ga", 0.3333, 1.0, 0.1584], ["Ga", 0.1667, 0.1667, 0.1584], ["Ga", 0.3333, 0.5, 0.1584], ["Ga", 0.5, 0.8333, 0.1584], ["Ga", 0.5, 0.3333, 0.1584], ["Ga", 0.6667, 0.6667, 0.1584], ["Ga", 0.8333, 1.0, 0.1584], ["Ga", 0.6667, 0.1667, 0.1584], ["Ga", 0.8333, 0.5, 0.1584], ["Ga", 0.0, 0.8333, 0.1584], ["Ga", 1.0, 0.3333, 0.1584], ["N", 0.0, 0.5, 0.1715], ["N", 0.1667, 0.8333, 0.1715], ["N", 0.0, 0.0, 0.1715], ["N", 0.1667, 0.3333, 0.1715], ["N", 0.3333, 0.6667, 0.1715], ["N", 0.3333, 0.1667, 0.1715], ["N", 0.5, 0.5, 0.1715], ["N", 0.6667, 0.8333, 0.1715], ["N", 0.5, 0.0, 0.1715], ["N", 0.6667, 0.3333, 0.1715], ["N", 0.8333, 0.6667, 0.1715], ["N", 0.8333, 0.1667, 0.1715], ["Ga", 0.0, 0.5, 0.2113], ["Ga", 0.1667, 0.8333, 0.2113], ["Ga", 0.0, 0.0, 0.2113], ["Ga", 0.1667, 0.3333, 0.2113], ["Ga", 0.3333, 0.6667, 0.2113], ["Ga", 0.3333, 0.1667, 0.2113], ["Ga", 0.5, 0.5, 0.2113], ["Ga", 0.6667, 0.8333, 0.2113], ["Ga", 0.5, 0.0, 0.2113], ["Ga", 0.6667, 0.3333, 0.2113], ["Ga", 0.8333, 0.6667, 0.2113], ["Ga", 0.8333, 0.1667, 0.2113], ["N", 0.1667, 0.6667, 0.2243], ["N", 0.3333, 1.0, 0.2243], ["N", 0.1667, 0.1667, 0.2243], ["N", 0.3333, 0.5, 0.2243], ["N", 0.5, 0.8333, 0.2243], ["N", 0.5, 0.3333, 0.2243], ["N", 0.6667, 0.6667, 0.2243], ["N", 0.8333, 1.0, 0.2243], ["N", 0.6667, 0.1667, 0.2243], ["N", 0.8333, 0.5, 0.2243], ["N", 0.0, 0.8333, 0.2243], ["N", 1.0, 0.3333, 0.2243], ["H", 0.3333, 1.0, 0.245], ["H", 0.1667, 0.1667, 0.245], ["H", 0.3333, 0.5, 0.245], ["H", 0.5, 0.8333, 0.245], ["H", 0.6667, 0.6667, 0.245], ["H", 0.6667, 0.1667, 0.245], ["H", 0.8333, 0.5, 0.245], ["H", 0.0, 0.8333, 0.245], ["H", 1.0, 0.3333, 0.245], ["N", 0.4973, 0.6658, 0.5962], ["Ca", 0.5343, 0.9568, 0.8793], ["Ca", 0.6522, 0.2993, 0.8351], ["Ca", 0.8161, 0.3784, 0.7105], ["Ca", 0.5537, 0.8581, 0.7902], ["O", 0.0864, 0.3121, 0.7665], ["O", 0.9842, 0.8851, 0.6754], ["O", 0.3854, 0.164, 0.7088], ["Ca", 0.2818, 0.3709, 0.9221], ["O", 0.7163, 0.019, 0.7594], ["O", 0.6667, 0.3284, 0.9629], ["O", 0.3655, 0.2892, 0.756], ["Al", 0.6997, 0.2463, 0.8983], ["Ca", 0.048, 0.7487, 0.6489], ["Ca", 0.739, 0.6533, 0.6912], ["O", 0.2385, 0.4993, 0.7181], ["O", 0.3462, 0.6411, 0.6597], ["Ca", 0.7702, 0.0615, 0.8395], ["Ca", 0.6224, 0.5751, 0.6218], ["O", 0.8256, 0.1438, 0.9654], ["O", 0.1525, 0.1196, 0.9063], ["O", 0.3185, 0.6782, 0.7801], ["Ca", 0.6027, 0.153, 0.7661], ["O", 0.8418, 0.9677, 0.8039], ["Ca", 0.9832, 0.146, 0.9317], ["Ca", 0.8398, 0.443, 0.6239], ["N", 0.5697, 0.8143, 0.8442], ["Ca", 0.5593, 0.6687, 0.8852], ["O", 0.0498, 0.7855, 0.8906], ["O", 0.6392, 0.6929, 0.7767], ["O", 0.7258, 0.1973, 0.8062], ["Al", 0.029, 0.4708, 0.8936], ["Ca", 0.177, 0.0084, 0.942], ["N", 0.1659, 0.8115, 0.9585], ["O", 0.2009, 0.8102, 0.6084], ["Ca", 0.2373, 0.7611, 0.8858], ["O", 0.6338, 0.3267, 0.7396], ["O", 0.9219, 0.5221, 0.7456], ["Ca", 0.307, 0.6285, 0.8276], ["Al", 0.3408, 0.9684, 0.6224], ["N", 0.3949, 0.9709, 0.777], ["Al", 0.5153, 0.1766, 0.9483], ["N", 0.1107, 0.548, 0.8599], ["O", 0.6468, 0.0818, 0.7081], ["Al", 0.4501, 0.4062, 0.8448], ["O", 0.6395, 0.3811, 0.6041], ["Ca", 0.831, 0.8827, 0.7615], ["N", 0.5316, 0.2194, 0.9127], ["Ca", 0.2345, 0.6039, 0.6213], ["O", 0.4634, 0.778, 0.9099], ["Al", 0.7866, 0.0874, 0.6887], ["Ca", 0.9633, 0.6724, 0.9282], ["O", 0.0559, 0.3313, 0.9034], ["Ca", 0.2235, 0.2296, 0.6255], ["O", 0.9202, 0.2609, 0.6912], ["Al", 0.9385, 0.9127, 0.7092], ["O", 0.0246, 0.5213, 0.9669], ["O", 0.9506, 0.6055, 0.6917], ["Ca", 0.722, 0.5525, 0.7541], ["Al", 0.6707, 0.0181, 0.9484], ["O", 0.9309, 0.8218, 0.8379], ["Ca", 0.3132, 0.0096, 0.8184], ["Ca", 0.3823, 0.4695, 0.6787], ["O", 0.1685, 0.2553, 0.6683], ["Ca", 0.8767, 0.344, 0.9447], ["Ca", 0.3532, 0.1526, 0.8811], ["Ca", 0.2403, 0.0315, 0.7499], ["O", 0.2888, 0.9424, 0.6572], ["Al", 0.6448, 0.9437, 0.7277], ["O", 0.6902, 0.178, 0.8656], ["O", 0.7345, 0.0417, 0.6537], ["Ca", 0.5368, 0.8015, 0.6415], ["Al", 0.3345, 0.8156, 0.7551], ["O", 0.3674, 0.1736, 0.963], ["Al", 0.9918, 0.9849, 0.821], ["O", 0.3363, 0.6605, 0.963], ["O", 0.7236, 0.1105, 0.9173], ["N", 0.8428, 0.4345, 0.9028], ["O", 0.8605, 0.6585, 0.6116], ["Ca", 0.1209, 0.5241, 0.7567], ["Al", 0.1807, 0.6573, 0.9521], ["N", 0.544, 0.4999, 0.7146], ["O", 0.1315, 0.6023, 0.9187], ["Ca", 0.9774, 0.9325, 0.8813], ["Ca", 0.6987, 0.7206, 0.822], ["O", 0.0877, 0.0577, 0.7222], ["Al", 0.0003, 0.684, 0.726], ["O", 0.6771, 0.7239, 0.6533], ["O", 0.3864, 0.4021, 0.8784], ["N", 0.5121, 0.977, 0.6121], ["O", 0.1669, 0.3801, 0.6072], ["O", 0.3302, 0.4378, 0.8262], ["O", 0.822, 0.2257, 0.6096], ["Ca", 0.0163, 0.3106, 0.6485], ["Al", 0.478, 0.3216, 0.7278], ["Ca", 0.9298, 0.6323, 0.8588], ["O", 0.9581, 0.9563, 0.9597], ["O", 0.7944, 0.7907, 0.911], ["N", 0.8873, 0.7599, 0.7313], ["O", 0.7946, 0.6595, 0.9603], ["Al", 0.4832, 0.7082, 0.9407], ["O", 0.4617, 0.3798, 0.6438], ["Al", 0.6692, 0.1149, 0.6289], ["O", 0.0152, 0.0332, 0.6115], ["Ca", 0.4394, 0.5837, 0.7448], ["Ca", 0.2012, 0.6398, 0.6922], ["N", 0.7865, 0.9417, 0.7073], ["Ca", 0.15, 0.3279, 0.8619], ["Ca", 0.2447, 0.28, 0.7908], ["O", 0.4223, 0.2378, 0.8358], ["Ca", 0.1021, 0.2685, 0.7193], ["O", 0.1342, 0.0398, 0.7986], ["O", 0.4961, 0.5604, 0.9312], ["Ca", 0.6388, 0.4651, 0.9285], ["O", 0.3491, 0.9606, 0.8621], ["O", 0.0414, 0.528, 0.6432], ["Ca", 0.4762, 0.0699, 0.6843], ["O", 0.6375, 0.5141, 0.8438], ["O", 0.5272, 0.0304, 0.9621], ["Al", 0.7943, 0.8108, 0.9464], ["O", 0.0055, 0.107, 0.8465], ["Ca", 0.2004, 0.0778, 0.6818], ["Al", 0.5107, 0.2705, 0.6277], ["N", 0.3578, 0.1347, 0.6099], ["Ca", 0.8877, 0.1777, 0.7844], ["N", 0.1894, 0.77, 0.7319], ["O", 0.1491, 0.2995, 0.9599], ["N", 0.6503, 0.8426, 0.9584], ["O", 0.4785, 0.8116, 0.7365], ["Ca", 0.8661, 0.9247, 0.6445], ["O", 0.6187, 0.2228, 0.6478]]}, "structure_after_r2scan": {"lattice_angstrom": [[9.567, 5.524, 0.0], [-9.567, 5.524, 0.0], [0.0, 0.0, 49.176]], "sites_fractional": [["Ga", 0.0049, 0.4988, 0.563], ["Ga", 0.1727, 0.8333, 0.5733], ["Ga", 0.0018, 0.0075, 0.5743], ["Ga", 0.1662, 0.3376, 0.5714], ["Ga", 0.358, 0.6699, 0.5686], ["Ga", 0.3358, 0.1621, 0.5724], ["Ga", 0.4954, 0.5138, 0.5678], ["Ga", 0.6461, 0.8159, 0.5717], ["Ga", 0.5021, 0.0, 0.5737], ["Ga", 0.6542, 0.3387, 0.5688], ["Ga", 0.8406, 0.6761, 0.574], ["Ga", 0.8273, 0.1728, 0.5723], ["N", 0.1759, 0.6662, 0.5592], ["N", 0.3348, 0.9965, 0.5579], ["N", 0.1686, 0.1696, 0.5591], ["N", 0.3246, 0.4948, 0.5542], ["N", 0.5035, 0.8443, 0.5551], ["N", 0.4898, 0.338, 0.5564], ["N", 0.6768, 0.6684, 0.5567], ["N", 0.8243, 0.9977, 0.5614], ["N", 0.6616, 0.1727, 0.5581], ["N", 0.8373, 0.5042, 0.5593], ["N", 0.0069, 0.8389, 0.56], ["N", 0.9964, 0.3281, 0.5568], ["Ga", 0.1709, 0.67, 0.5178], ["Ga", 0.3345, 0.9998, 0.5187], ["Ga", 0.1677, 0.167, 0.5192], ["Ga", 0.3318, 0.4985, 0.5161], ["Ga", 0.5014, 0.8362, 0.5169], ["Ga", 0.4967, 0.333, 0.5175], ["Ga", 0.6688, 0.6676, 0.5176], ["Ga", 0.8317, 0.9988, 0.5198], ["Ga", 0.6649, 0.1658, 0.5185], ["Ga", 0.8316, 0.5012, 0.5177], ["Ga", 0.0013, 0.835, 0.5195], ["Ga", 0.9998, 0.3299, 0.517], ["N", 0.0, 0.5, 0.5047], ["N", 0.1667, 0.8333, 0.5047], ["N", 0.0, 0.0, 0.5047], ["N", 0.1667, 0.3333, 0.5047], ["N", 0.3333, 0.6667, 0.5047], ["N", 0.3333, 0.1667, 0.5047], ["N", 0.5, 0.5, 0.5047], ["N", 0.6667, 0.8333, 0.5047], ["N", 0.5, 0.0, 0.5047], ["N", 0.6667, 0.3333, 0.5047], ["N", 0.8333, 0.6667, 0.5047], ["N", 0.8333, 0.1667, 0.5047], ["Ga", 0.0, 0.5, 0.4649], ["Ga", 0.1667, 0.8333, 0.4649], ["Ga", 0.0, 0.0, 0.4649], ["Ga", 0.1667, 0.3333, 0.4649], ["Ga", 0.3333, 0.6667, 0.4649], ["Ga", 0.3333, 0.1667, 0.4649], ["Ga", 0.5, 0.5, 0.4649], ["Ga", 0.6667, 0.8333, 0.4649], ["Ga", 0.5, 0.0, 0.4649], ["Ga", 0.6667, 0.3333, 0.4649], ["Ga", 0.8333, 0.6667, 0.4649], ["Ga", 0.8333, 0.1667, 0.4649], ["N", 0.1667, 0.6667, 0.4519], ["N", 0.3333, 1.0, 0.4519], ["N", 0.1667, 0.1667, 0.4519], ["N", 0.3333, 0.5, 0.4519], ["N", 0.5, 0.8333, 0.4519], ["N", 0.5, 0.3333, 0.4519], ["N", 0.6667, 0.6667, 0.4519], ["N", 0.8333, 1.0, 0.4519], ["N", 0.6667, 0.1667, 0.4519], ["N", 0.8333, 0.5, 0.4519], ["N", 0.0, 0.8333, 0.4519], ["N", 1.0, 0.3333, 0.4519], ["Ga", 0.1667, 0.6667, 0.4121], ["Ga", 0.3333, 1.0, 0.4121], ["Ga", 0.1667, 0.1667, 0.4121], ["Ga", 0.3333, 0.5, 0.4121], ["Ga", 0.5, 0.8333, 0.4121], ["Ga", 0.5, 0.3333, 0.4121], ["Ga", 0.6667, 0.6667, 0.4121], ["Ga", 0.8333, 1.0, 0.4121], ["Ga", 0.6667, 0.1667, 0.4121], ["Ga", 0.8333, 0.5, 0.4121], ["Ga", 0.0, 0.8333, 0.4121], ["Ga", 1.0, 0.3333, 0.4121], ["N", 0.0, 0.5, 0.3991], ["N", 0.1667, 0.8333, 0.3991], ["N", 0.0, 0.0, 0.3991], ["N", 0.1667, 0.3333, 0.3991], ["N", 0.3333, 0.6667, 0.3991], ["N", 0.3333, 0.1667, 0.3991], ["N", 0.5, 0.5, 0.3991], ["N", 0.6667, 0.8333, 0.3991], ["N", 0.5, 0.0, 0.3991], ["N", 0.6667, 0.3333, 0.3991], ["N", 0.8333, 0.6667, 0.3991], ["N", 0.8333, 0.1667, 0.3991], ["Ga", 0.0, 0.5, 0.3593], ["Ga", 0.1667, 0.8333, 0.3593], ["Ga", 0.0, 0.0, 0.3593], ["Ga", 0.1667, 0.3333, 0.3593], ["Ga", 0.3333, 0.6667, 0.3593], ["Ga", 0.3333, 0.1667, 0.3593], ["Ga", 0.5, 0.5, 0.3593], ["Ga", 0.6667, 0.8333, 0.3593], ["Ga", 0.5, 0.0, 0.3593], ["Ga", 0.6667, 0.3333, 0.3593], ["Ga", 0.8333, 0.6667, 0.3593], ["Ga", 0.8333, 0.1667, 0.3593], ["N", 0.1667, 0.6667, 0.3463], ["N", 0.3333, 1.0, 0.3463], ["N", 0.1667, 0.1667, 0.3463], ["N", 0.3333, 0.5, 0.3463], ["N", 0.5, 0.8333, 0.3463], ["N", 0.5, 0.3333, 0.3463], ["N", 0.6667, 0.6667, 0.3463], ["N", 0.8333, 1.0, 0.3463], ["N", 0.6667, 0.1667, 0.3463], ["N", 0.8333, 0.5, 0.3463], ["N", 0.0, 0.8333, 0.3463], ["N", 1.0, 0.3333, 0.3463], ["H", 0.3333, 1.0, 0.3255], ["H", 0.1667, 0.1667, 0.3255], ["H", 0.3333, 0.5, 0.3255], ["H", 0.5, 0.8333, 0.3255], ["H", 0.6667, 0.6667, 0.3255], ["H", 0.6667, 0.1667, 0.3255], ["H", 0.8333, 0.5, 0.3255], ["H", 0.0, 0.8333, 0.3255], ["H", 1.0, 0.3333, 0.3255], ["Ga", 0.0051, 0.5036, 0.003], ["Ga", 0.1664, 0.8303, 0.9962], ["Ga", 0.9932, 0.9929, 0.9983], ["Ga", 0.161, 0.3256, 0.9961], ["Ga", 0.335, 0.6671, 0.0013], ["Ga", 0.3351, 0.1663, 1.0], ["Ga", 0.4996, 0.5, 0.006], ["Ga", 0.6636, 0.8374, 0.9981], ["Ga", 0.499, 0.0024, 0.0002], ["Ga", 0.6708, 0.3351, 0.0005], ["Ga", 0.8324, 0.6658, 0.9977], ["Ga", 0.834, 0.1641, 0.0021], ["N", 0.1725, 0.6704, 0.0143], ["N", 0.3322, 0.9987, 0.0127], ["N", 0.1638, 0.1611, 0.0114], ["N", 0.3292, 0.4949, 0.0122], ["N", 0.5001, 0.8357, 0.0129], ["N", 0.502, 0.3344, 0.0134], ["N", 0.6661, 0.6698, 0.0122], ["N", 0.8316, 0.9953, 0.0135], ["N", 0.6669, 0.1674, 0.0139], ["N", 0.834, 0.503, 0.013], ["N", 0.9984, 0.8299, 0.0118], ["N", 0.0017, 0.3319, 0.0133], ["Ga", 0.1678, 0.6688, 0.0531], ["Ga", 0.3324, 0.9986, 0.0522], ["Ga", 0.1655, 0.1655, 0.0516], ["Ga", 0.3303, 0.4986, 0.0529], ["Ga", 0.5006, 0.8344, 0.0526], ["Ga", 0.5, 0.3317, 0.0535], ["Ga", 0.669, 0.6694, 0.0528], ["Ga", 0.8337, 0.999, 0.0527], ["Ga", 0.6665, 0.1664, 0.0531], ["Ga", 0.8333, 0.5011, 0.0527], ["Ga", 0.0006, 0.8332, 0.0516], ["Ga", 0.0008, 0.3329, 0.0527], ["N", 0.0, 0.5, 0.0658], ["N", 0.1667, 0.8333, 0.0658], ["N", 0.0, 0.0, 0.0658], ["N", 0.1667, 0.3333, 0.0658], ["N", 0.3333, 0.6667, 0.0658], ["N", 0.3333, 0.1667, 0.0658], ["N", 0.5, 0.5, 0.0658], ["N", 0.6667, 0.8333, 0.0658], ["N", 0.5, 0.0, 0.0658], ["N", 0.6667, 0.3333, 0.0658], ["N", 0.8333, 0.6667, 0.0658], ["N", 0.8333, 0.1667, 0.0658], ["Ga", 0.0, 0.5, 0.1056], ["Ga", 0.1667, 0.8333, 0.1056], ["Ga", 0.0, 0.0, 0.1056], ["Ga", 0.1667, 0.3333, 0.1056], ["Ga", 0.3333, 0.6667, 0.1056], ["Ga", 0.3333, 0.1667, 0.1056], ["Ga", 0.5, 0.5, 0.1056], ["Ga", 0.6667, 0.8333, 0.1056], ["Ga", 0.5, 0.0, 0.1056], ["Ga", 0.6667, 0.3333, 0.1056], ["Ga", 0.8333, 0.6667, 0.1056], ["Ga", 0.8333, 0.1667, 0.1056], ["N", 0.1667, 0.6667, 0.1186], ["N", 0.3333, 1.0, 0.1186], ["N", 0.1667, 0.1667, 0.1186], ["N", 0.3333, 0.5, 0.1186], ["N", 0.5, 0.8333, 0.1186], ["N", 0.5, 0.3333, 0.1186], ["N", 0.6667, 0.6667, 0.1186], ["N", 0.8333, 1.0, 0.1186], ["N", 0.6667, 0.1667, 0.1186], ["N", 0.8333, 0.5, 0.1186], ["N", 0.0, 0.8333, 0.1186], ["N", 1.0, 0.3333, 0.1186], ["Ga", 0.1667, 0.6667, 0.1584], ["Ga", 0.3333, 1.0, 0.1584], ["Ga", 0.1667, 0.1667, 0.1584], ["Ga", 0.3333, 0.5, 0.1584], ["Ga", 0.5, 0.8333, 0.1584], ["Ga", 0.5, 0.3333, 0.1584], ["Ga", 0.6667, 0.6667, 0.1584], ["Ga", 0.8333, 1.0, 0.1584], ["Ga", 0.6667, 0.1667, 0.1584], ["Ga", 0.8333, 0.5, 0.1584], ["Ga", 0.0, 0.8333, 0.1584], ["Ga", 1.0, 0.3333, 0.1584], ["N", 0.0, 0.5, 0.1715], ["N", 0.1667, 0.8333, 0.1715], ["N", 0.0, 0.0, 0.1715], ["N", 0.1667, 0.3333, 0.1715], ["N", 0.3333, 0.6667, 0.1715], ["N", 0.3333, 0.1667, 0.1715], ["N", 0.5, 0.5, 0.1715], ["N", 0.6667, 0.8333, 0.1715], ["N", 0.5, 0.0, 0.1715], ["N", 0.6667, 0.3333, 0.1715], ["N", 0.8333, 0.6667, 0.1715], ["N", 0.8333, 0.1667, 0.1715], ["Ga", 0.0, 0.5, 0.2113], ["Ga", 0.1667, 0.8333, 0.2113], ["Ga", 0.0, 0.0, 0.2113], ["Ga", 0.1667, 0.3333, 0.2113], ["Ga", 0.3333, 0.6667, 0.2113], ["Ga", 0.3333, 0.1667, 0.2113], ["Ga", 0.5, 0.5, 0.2113], ["Ga", 0.6667, 0.8333, 0.2113], ["Ga", 0.5, 0.0, 0.2113], ["Ga", 0.6667, 0.3333, 0.2113], ["Ga", 0.8333, 0.6667, 0.2113], ["Ga", 0.8333, 0.1667, 0.2113], ["N", 0.1667, 0.6667, 0.2243], ["N", 0.3333, 1.0, 0.2243], ["N", 0.1667, 0.1667, 0.2243], ["N", 0.3333, 0.5, 0.2243], ["N", 0.5, 0.8333, 0.2243], ["N", 0.5, 0.3333, 0.2243], ["N", 0.6667, 0.6667, 0.2243], ["N", 0.8333, 1.0, 0.2243], ["N", 0.6667, 0.1667, 0.2243], ["N", 0.8333, 0.5, 0.2243], ["N", 0.0, 0.8333, 0.2243], ["N", 1.0, 0.3333, 0.2243], ["H", 0.3333, 1.0, 0.245], ["H", 0.1667, 0.1667, 0.245], ["H", 0.3333, 0.5, 0.245], ["H", 0.5, 0.8333, 0.245], ["H", 0.6667, 0.6667, 0.245], ["H", 0.6667, 0.1667, 0.245], ["H", 0.8333, 0.5, 0.245], ["H", 0.0, 0.8333, 0.245], ["H", 1.0, 0.3333, 0.245], ["N", 0.4909, 0.6634, 0.5961], ["Ca", 0.5387, 0.9654, 0.8792], ["Ca", 0.6519, 0.2999, 0.8332], ["Ca", 0.853, 0.4059, 0.7068], ["Ca", 0.5779, 0.92, 0.7956], ["O", 0.104, 0.3131, 0.7682], ["O", 0.9828, 0.8826, 0.6749], ["O", 0.3557, 0.1585, 0.7143], ["Ca", 0.2822, 0.3815, 0.9216], ["O", 0.7054, 0.0313, 0.7556], ["O", 0.6693, 0.3318, 0.963], ["O", 0.448, 0.2931, 0.7651], ["Al", 0.7026, 0.254, 0.8979], ["Ca", 0.0735, 0.7462, 0.6565], ["Ca", 0.6906, 0.6713, 0.696], ["O", 0.2279, 0.4999, 0.7215], ["O", 0.3391, 0.6487, 0.6634], ["Ca", 0.7895, 0.0811, 0.8409], ["Ca", 0.5984, 0.5728, 0.6246], ["O", 0.8274, 0.1465, 0.9651], ["O", 0.1553, 0.1244, 0.9064], ["O", 0.323, 0.6766, 0.783], ["Ca", 0.5892, 0.1764, 0.7646], ["O", 0.8468, 0.9819, 0.8022], ["Ca", 0.9861, 0.1476, 0.9306], ["Ca", 0.835, 0.4572, 0.6211], ["N", 0.5809, 0.8304, 0.8452], ["Ca", 0.5744, 0.687, 0.8851], ["O", 0.0477, 0.7855, 0.8896], ["O", 0.6471, 0.6905, 0.7763], ["O", 0.7205, 0.1852, 0.8056], ["Al", 0.0287, 0.4748, 0.8926], ["Ca", 0.1802, 0.0115, 0.9415], ["N", 0.1658, 0.8133, 0.9585], ["O", 0.2034, 0.816, 0.6102], ["Ca", 0.2367, 0.7648, 0.885], ["O", 0.6334, 0.3062, 0.7236], ["O", 0.9125, 0.5133, 0.7476], ["Ca", 0.3234, 0.6409, 0.8279], ["Al", 0.3444, 0.9761, 0.624], ["N", 0.4096, 0.9781, 0.7814], ["Al", 0.5186, 0.181, 0.9482], ["N", 0.1116, 0.5513, 0.8593], ["O", 0.6025, 0.0197, 0.6977], ["Al", 0.4597, 0.4167, 0.8458], ["O", 0.6277, 0.3924, 0.6035], ["Ca", 0.8227, 0.8834, 0.7594], ["N", 0.5349, 0.2253, 0.9127], ["Ca", 0.2338, 0.5985, 0.6242], ["O", 0.4704, 0.7874, 0.9104], ["Al", 0.7744, 0.0643, 0.6867], ["Ca", 0.9634, 0.6748, 0.9273], ["O", 0.0558, 0.3354, 0.903], ["Ca", 0.2186, 0.2266, 0.6275], ["O", 0.8998, 0.2393, 0.6928], ["Al", 0.9318, 0.9024, 0.7086], ["O", 0.0294, 0.5221, 0.9667], ["O", 0.0198, 0.6309, 0.6959], ["Ca", 0.7128, 0.5455, 0.7538], ["Al", 0.673, 0.0222, 0.9478], ["O", 0.9338, 0.8308, 0.8365], ["Ca", 0.3131, 0.0159, 0.8198], ["Ca", 0.3579, 0.4648, 0.6822], ["O", 0.1592, 0.2566, 0.6702], ["Ca", 0.8825, 0.3469, 0.9436], ["Ca", 0.357, 0.162, 0.8815], ["Ca", 0.2255, 0.0122, 0.7521], ["O", 0.3083, 0.9685, 0.6595], ["Al", 0.6239, 0.9328, 0.7261], ["O", 0.6935, 0.1884, 0.8651], ["O", 0.7576, 0.0506, 0.6502], ["Ca", 0.5333, 0.8267, 0.6495], ["Al", 0.3363, 0.8177, 0.7617], ["O", 0.3694, 0.1742, 0.9632], ["Al", 0.9957, 0.9945, 0.8195], ["O", 0.3382, 0.665, 0.9629], ["O", 0.7268, 0.1171, 0.9169], ["N", 0.8449, 0.4409, 0.9032], ["O", 0.8395, 0.6769, 0.6119], ["Ca", 0.1183, 0.5242, 0.7602], ["Al", 0.1824, 0.6607, 0.9515], ["N", 0.5156, 0.4935, 0.7185], ["O", 0.1343, 0.6061, 0.9182], ["Ca", 0.9848, 0.9392, 0.88], ["Ca", 0.7008, 0.729, 0.8208], ["O", 0.069, 0.0485, 0.7242], ["Al", 0.0042, 0.6849, 0.7299], ["O", 0.6566, 0.7258, 0.655], ["O", 0.3924, 0.4121, 0.8791], ["N", 0.5142, 0.9833, 0.6126], ["O", 0.1717, 0.38, 0.6077], ["O", 0.3425, 0.4475, 0.8262], ["O", 0.8217, 0.236, 0.6077], ["Ca", 0.9952, 0.2954, 0.6484], ["Al", 0.4773, 0.3202, 0.729], ["Ca", 0.9259, 0.6356, 0.8572], ["O", 0.9616, 0.9609, 0.9601], ["O", 0.8035, 0.8063, 0.9112], ["N", 0.8764, 0.7457, 0.73], ["O", 0.7978, 0.6646, 0.9602], ["Al", 0.4864, 0.7135, 0.9408], ["O", 0.4549, 0.3698, 0.6474], ["Al", 0.6765, 0.1217, 0.6282], ["O", 0.0157, 0.0427, 0.6105], ["Ca", 0.4339, 0.5913, 0.7508], ["Ca", 0.2598, 0.6956, 0.7032], ["N", 0.7703, 0.9211, 0.708], ["Ca", 0.1573, 0.3387, 0.8607], ["Ca", 0.2714, 0.2855, 0.7914], ["O", 0.4263, 0.2463, 0.8369], ["Ca", 0.0903, 0.2655, 0.7193], ["O", 0.1424, 0.0475, 0.7984], ["O", 0.4997, 0.5657, 0.9322], ["Ca", 0.6392, 0.4663, 0.9275], ["O", 0.3502, 0.9681, 0.8633], ["O", 0.0253, 0.5166, 0.6411], ["Ca", 0.5079, 0.143, 0.6871], ["O", 0.6469, 0.5249, 0.8447], ["O", 0.5304, 0.0344, 0.962], ["Al", 0.7984, 0.8165, 0.9465], ["O", 0.0147, 0.1142, 0.8462], ["Ca", 0.1944, 0.0781, 0.6834], ["Al", 0.5101, 0.2744, 0.6278], ["N", 0.3572, 0.1387, 0.6099], ["Ca", 0.8869, 0.1838, 0.7804], ["N", 0.1821, 0.7771, 0.7425], ["O", 0.1507, 0.3015, 0.9598], ["N", 0.6537, 0.8475, 0.9586], ["O", 0.4577, 0.8023, 0.7363], ["Ca", 0.8639, 0.8879, 0.6389], ["O", 0.633, 0.2384, 0.6458]]}, "definitions": "The barrier for holes is the channel's valence edge less the insulator's, and that for electrons is the insulator's conduction edge less the channel's. By our own rule, the glass's valence edge passes over one filled level for every 20 anions, which in oxides usually puts it 0.2 to 0.7 eV under the highest, and with nitrogen can put it further. Its conduction edge passes over up to as many empty levels that are spread over fewer than ten atoms.", "run_times": ["r²SCAN and HSE06 on the channel's crystal (4 atoms): 11 s on 16 vCPUs (Intel Xeon).", "melt, quench and vibrations of the glass with PET-MAD, 6 runs (117 atoms): 1,423 to 1,613 s each on 4 vCPUs (AMD EPYC).", "r²SCAN relaxation of the glass in the DFT code, 6 runs (117 atoms): 205 to 832 s each on 16 vCPUs (AMD EPYC, Intel Xeon).", "levels of the glass in the DFT code, once with HSE06 and twice with dielectric-dependent PBE0, 6 runs (117 atoms): 397 to 1,168 s each on 16 vCPUs (Intel Xeon).", "melt and quench of the insulator on the channel with PET-MAD, 10 runs (299 atoms): 683 to 2,043 s each on 16 vCPUs (AMD EPYC).", "r²SCAN relaxation of the stack in the DFT code, 10 runs (389 atoms): 645 to 1,623 s each on 16 vCPUs (AMD EPYC, Intel Xeon)."]}